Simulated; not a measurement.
{"formula": "LiYbF4", "space_group": "I4_1/a", "property": "dielectric response", "method": {"name": "r²SCAN finite displacements for the vibrations and the Born charges, by forces and Berry phases, and HSE06 perturbation theory for the electronic permittivity, at 0 K, in its magnetic order", "program": "dft", "known_error": "In our tests of this method on magnetic insulators in which HSE06 gave a value, most of them with a U, the electronic permittivity was typically 5% from the measured one (12 crystals, whose mean errors reached 10%), and the static one typically 7% (15, many measured at room temperature, whose mean errors reached 21%)."}, "notes": ["Perturbation theory here doesn't take r²SCAN with spin, so the electronic permittivity is HSE06's, on the same structure.", "The indices and the reflectance, at normal incidence, hold well below the gap and above the vibrations, and the polarisability is by Clausius and Mossotti's relation. A single permittivity is a mean over directions, and the single index and the reflectance follow from the mean electronic permittivity. The principal indices are listed lowest first, and the birefringence is their spread.", "Tensors have x along a and y in the plane of a and b, and a Born tensor is that of the atom at its site's listed position, with a row for each direction of the field.", "The listed frequencies are harmonic, at Γ and transverse, with each degenerate set given once. Stability away from Γ wasn't calculated.", "The values leave out spin–orbit coupling.", "The remaining notes are on the crystal's structure and ground state.", "r²SCAN binds trivalent Yb too weakly, by about 0.6 eV for each Yb atom beyond its usual error, and divalent YbCl₂ by 0.4, in our tests against measurement. It also puts Yb's filled 4f levels too high, which narrows the gap of a compound of divalent Yb or closes it.", "Beside the open 4f shell of trivalent Ce, Eu or Yb, the gap in r²SCAN usually opens at the 4f levels, and was 4 to 8 times too narrow in our tests on five oxides.", "With spin–orbit coupling a gap in r²SCAN is usually too narrow, so it needn't be nearer the real one than the gap without.", "r²SCAN can choose the wrong magnetic order, or give one to a crystal that really has none."], "caution": "Some of these results are doubtful; see the notes after them.", "values": {"static_permittivity": 7.62, "electronic_permittivity": 2.22, "ionic_permittivity": 5.41, "refractive_index": 1.49, "principal_refractive_indices": [1.48, 1.48, 1.508], "birefringence": 0.029, "reflectance_below_the_gap": 0.039, "electronic_polarisability_Å3_per_formula_unit": 4.76, "static_permittivity_tensor": [[7.51, 0, 0], [0, 7.51, 0], [0, 0, 7.85]], "electronic_permittivity_tensor": [[2.19, 0, 0], [0, 2.19, 0], [0, 0, 2.28]], "born_charges_e": [{"site": "Li", "mean": 1.11, "tensor": [[1.17, 0.01, 0], [-0.01, 1.17, 0], [0, 0, 0.99]]}, {"site": "Yb", "mean": 3.53, "tensor": [[3.37, -0.02, 0], [0.02, 3.37, 0], [0, 0, 3.87]]}, {"site": "F", "mean": -1.16, "tensor": [[-1.25, -0.14, -0.39], [-0.14, -1.02, 0.13], [-0.35, 0.11, -1.21]]}], "infrared_active_frequencies_cm-1": [143, 197, 231, 280, 323, 364, 380, 448], "permittivity_that_each_adds": [1.8, 0.97, 0.26, 0.78, 0.29, 0.61, 0.01, 0.68], "other_optical_frequencies_cm-1": [130, 149, 154, 189, 210, 241, 268, 332, 335, 364, 371, 383, 437, 440, 463, 475], "highest_polar_longitudinal_frequency_cm-1": 583}, "structure": {"origin_choice": 2, "cell": {"a": 5.114, "c": 10.562}, "sites": [["Li", "4a", 0, 0.25, 0.125], ["Yb", "4b", 0, 0.25, 0.625], ["F", "16f", 0.1691, 0.0296, 0.7921]], "relaxed_in": "r²SCAN", "starting_structure": "a measured one from the Crystallography Open Database"}, "ground_state": {"method": "r²SCAN", "program": "dft", "energy_above_hull_meV_per_atom": 0, "magnetic_order": "ferromagnetic", "kind_of_order_is_decided_in_this_method": false}, "notes_on_the_results": {"notes": ["Of the 5.41 that the ions add to the mean permittivity, 1.80 comes from the vibration at 143 cm⁻¹ (kinetic energy 90% F), 0.97 from that at 197 cm⁻¹ (85% F) and 0.78 from that at 280 cm⁻¹ (71% F and 20% Yb). The polar vibrations' mean frequency, weighted by what each adds and taken over inverse squares, is 197 cm⁻¹.", "The lowest optical vibration's kinetic energy is 85% Yb and 14% F, and the highest one's 62% Li and 38% F.", "Where the gap without exact exchange is narrow or closed, as it is here, HSE06's electronic permittivity can be far off.", "The structure's symmetry forbids piezoelectricity.", "For comparison, the crystal was relaxed again and calculated wholly in PBEsol, with a U of 5.4 eV on Yb. Its volume there is 0.1% smaller. Its gap on the k-mesh is then 3.28 eV. That gives a mean electronic permittivity of 2.42 and a static one of 8.18, with the lowest vibration at 128 cm⁻¹. That relaxation, and any run in PBEsol with phonons or Berry phases, count in this record's times, but not in its values.", "The remaining notes are on the crystal's structure and ground state.", "The magnetic order is undecided, since the lowest states are too close to rank with confidence.", "The gap depends on the order: in r²SCAN and on the same k-points, another state, with opposed spins and no net moment, has a gap that is 0.05 eV wider."]}, "run_times": {"this_property": ["r²SCAN finite-difference Γ-point phonons with their ground state (12 atoms, 144 k-points, spin-polarised): 6.1 min on 16 vCPUs (AMD EPYC).", "r²SCAN single point with Berry-phase polarisation, 11 runs (12 atoms, 8×8×8 k-mesh, spin-polarised): 50 s to 2.7 min each on 16 vCPUs (AMD EPYC), summing to 23 min.", "HSE06 single point (12 atoms, 75 k-points, spin-polarised): 1.8 min on 16 vCPUs (AMD EPYC).", "HSE06 DFPT permittivity and Born charges with their ground state (12 atoms, 75 k-points, spin-polarised): 10 min on 32 vCPUs (AMD EPYC).", "PBEsol+U single point, 5 runs (12 atoms, spin-polarised): from 3 s (36 k-points, light settings) to 20 s (300 k-points) on 4 vCPUs (AMD EPYC), summing to 46 s.", "PBEsol+U search for the lowest filling of the orbitals, 2 runs (12 atoms, 16 k-points, spin-polarised, light settings): 3 to 41 s each on 4 vCPUs (AMD EPYC).", "PBEsol+U relaxation (12 atoms, 75 k-points, spin-polarised, 5 steps): 24 s on 4 vCPUs (AMD EPYC).", "PBEsol+U single point with band energies (12 atoms, 300 k-points, bands at 80 k-points, spin-polarised): 12 s on 16 vCPUs (AMD EPYC).", "PBEsol+U single point with band energies (12 atoms, 300 k-points, bands at 6 k-points, spin-polarised): 13 s on 4 vCPUs (AMD EPYC).", "PBEsol+U DFPT Γ-point phonons, permittivity and Born charges with their ground state (12 atoms, 75 k-points, spin-polarised): 2.8 min on 16 vCPUs (AMD EPYC).", "Together these used 15 vCPU-hours."]}}